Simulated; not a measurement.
{"formula": "Rb2Co3S4", "space_group": "Ibam", "property": "magnetic ordering temperature, exchange couplings and magnons", "method": {"name": "r²SCAN linear response, with a classical Monte Carlo", "program": "The DFT code and UppASD 6.0.2", "known_error": "On insulators it came within a fifth of the measured ordering temperature for 10 of 16 in our first test, but within a quarter for only 3 of 11 in a second, where it gave 0.5 to 5 times the measured one."}, "notes": ["These values belong to the calculated collinear order, which may well not be the real one, and another order would have others.", "The spins are turned slightly, with all the electrons free to relax, and the energy is mapped on E = −Σ J e·e over pairs of unit vectors, so a positive J favours parallel spins.", "The response is on a k-mesh of 36 points, with 372 empty bands and a smearing of 0.05 eV.", "The model leaves out anisotropy, which can hold a collinear order against a small gain.", "The Curie–Weiss temperature is much rougher than an ordering temperature, and can have the wrong sign where couplings compete.", "A coupling's neighbours are the number of such pairs that an atom of its first site has, on average.", "With the same couplings, quantum spins S would have mean-field and Curie–Weiss temperatures (S + 1)/S times as large as these classical ones.", "An element's sites are numbered as they come in the structure.", "The remaining notes are on the crystal's structure and ground state.", "r²SCAN's large moments can open a gap in a chalcogenide or pnictide of Fe, Co or Ni that is really a metal, as FeSe is, though a real gap may also be over twice as wide.", "r²SCAN can choose the wrong magnetic order, or give one to a crystal that really has none."], "caution": "Some of these results are doubtful; see the notes after them.", "structure": {"cell": {"a": 5.568, "b": 11.051, "c": 13.331}, "sites": [["Rb", "8j", 0.2339, 0.3786, 0], ["Co", "4a", 0, 0, 0.25], ["Co", "8g", 0, 0.2656, 0.25], ["S", "16k", 0.2242, 0.1314, 0.1557]], "relaxed_in": "r²SCAN", "starting_structure": "a calculated one from the Materials Project"}, "values": {"neel_temperature_K": null, "mean_field_temperature_K": null, "curie_weiss_temperature_K": -670, "model_keeps_the_order": false, "magnon_bandwidth_meV": null, "mean_spins_with_what_they_induce_μB": {"Co1": 2.61, "Co2": 2.64}, "chief_couplings": [{"pair": "Co2–Co2", "distance_Å": 2.81, "neighbours": 2, "spins": "half opposed", "J_meV": -46.3}, {"pair": "Co2–Co2", "distance_Å": 5.18, "neighbours": 1, "spins": "opposed", "J_meV": -3.3}, {"pair": "Co2–Co2", "distance_Å": 5.57, "neighbours": 2, "spins": "opposed", "J_meV": -3.3}, {"pair": "Co2–Co2", "distance_Å": 6.19, "neighbours": 2, "spins": "opposed", "J_meV": 2.8}, {"pair": "Co2–Co2", "distance_Å": 6.19, "neighbours": 2, "spins": "parallel", "J_meV": 0.5}, {"pair": "Co2–Co2", "distance_Å": 6.67, "neighbours": 1, "spins": "opposed", "J_meV": -0.9}, {"pair": "Co2–Co2", "distance_Å": 6.67, "neighbours": 1, "spins": "opposed", "J_meV": -0.5}, {"pair": "Co1–Co2", "distance_Å": 2.94, "neighbours": 2, "spins": "opposed", "J_meV": -57.7}, {"pair": "Co1–Co2", "distance_Å": 3.8, "neighbours": 2, "spins": "parallel", "J_meV": -15.5}, {"pair": "Co1–Co2", "distance_Å": 3.8, "neighbours": 2, "spins": "opposed", "J_meV": -10.1}, {"pair": "Co1–Co2", "distance_Å": 6.29, "neighbours": 2, "spins": "parallel", "J_meV": 1.9}, {"pair": "Co1–Co2", "distance_Å": 6.29, "neighbours": 2, "spins": "parallel", "J_meV": 1.1}]}, "ground_state": {"method": "r²SCAN", "program": "dft", "energy_above_hull_meV_per_atom": 0, "magnetic_order": "antiferromagnetic"}, "notes_on_the_results": {"notes": ["In this calculation it is an insulator.", "All of one atom's couplings add up to: Co1 +122, Co2 +67.8 meV. In such a sum each counts as positive where it favours this order. The model fades them out between 7 and 14 Å, and each sum is of the faded ones, though the chief couplings are given whole. Pairs that the crystal's symmetry relates have different couplings in this order, which no Heisenberg model on a rigid lattice would give. One cause may be that the order strains the cell, so that the pairs' lengths differ from those listed by up to 0.04 Å. The couplings are therefore averaged, and then add up to: Co1 +127, Co2 +73.3 meV. In the model, parallel spins lie 132 meV per spin above this order, with the structure held.", "Cooled in UppASD, the model ends in a spiral or canted state, 3.5 meV per spin below this order. That gain is 7.0% of the cooled state's energy. In that state the Co2–Co2 pairs at 2.81 Å that are parallel in this order have a mean cosine of −0.47, and the Co1–Co2 pairs at 2.94 Å that are opposed in this order have a mean cosine of −0.78. That is for the averaged couplings. With those that were calculated, a small turn lowers this order's energy markedly, so a canted state or another order may lie lower.", "In a classical Monte Carlo (UppASD) the cooled state orders at 55 K, against 391 K in mean field. Since that state isn't the collinear order that was calculated, neither of its temperatures is given as a value. Couplings from small turns may not hold so far from the calculated order, so they suggest only that turning some spins would lower it.", "The remaining notes are on the crystal's structure and ground state.", "Learned potentials relaxed some other structures of this formula and put them higher, and DFT didn't calculate them, so one may still be lower.", "A non-collinear magnetic order, of which none was calculated, is likely to be lower.", "In its magnetic order, a distortion strains the crystal by up to 0.4% and shifts atoms by up to 0.03 Å, which is averaged out in the structure that is given."]}, "run_times": {"this_property": ["r²SCAN single point (36 atoms, 3×3×3 k-mesh, spin-polarised, light settings): 20 s on 16 vCPUs (AMD EPYC).", "r²SCAN single point with exchange couplings (36 atoms, 36 k-points, spin-polarised): 26 min on 16 vCPUs (AMD EPYC).", "UppASD, classical Heisenberg Monte Carlo temperature scan with the model's ground state (12 spins and 1,004 couplings per cell, supercells of some thousands of spins): 18 s on 16 vCPUs (Intel Xeon).", "Together these used 7.1 vCPU-hours."]}}